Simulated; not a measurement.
{"material": "monolayer WS₂ on Al(100)", "family": "contacts to monolayer semiconductors", "design": {"channel": "WS2", "contact": "Al", "face": "(100)"}, "system": "monolayer WS₂ on Al(100)", "channel": "WS₂", "contact": "Al", "contact_structure": "fcc", "contact_face": "(100)", "method": "One unstrained sheet on a slab of the contact, relaxed in r²SCAN+rVV10 by our DFT code, with 0.1 eV of Gaussian smearing, from a structure that the learned potential PET-MAD had chosen and relaxed. The free sheet's HSE06 band edges, with spin–orbit shifts from r²SCAN in VASP, are placed by the electrostatic potential at the sheet's innermost atoms. The values are the cells' weighted mean.", "check_against_measurements": {"summary": "Against published spectra of 18 monolayers on clean conductors (such as those of Bruix et al.), hole barriers were 0.20 eV off (root mean square, and 0.64 at worst), and the change from one channel to another 0.13 eV off, while three monolayer transistors' electron barriers (Xing et al. and Liu et al.) were 0.16 to 0.63 eV under the calculated ones. The change from one contact to another is much less sure: in those spectra it was 0.23 eV off, no better than predicting no change (0.20), and in devices, mostly of thicker flakes that were calculated as one sheet, it was 0.34 eV off against 0.42, a gain that rests on one laboratory's series, with only 5 of 14 large calculated changes measured at half their size or more. One more measured contact gave no result, as its relaxation didn't settle. A later comparison, with one spectrum each of MoSSe, WSSe, PtTe₂, phosphorene, arsenene and PbI₂ (such as that of Sakano et al.), was worse: their hole barriers were 0.38 eV off (0.73 for phosphorene), and a change of channel 0.41 eV, against 0.73 for predicting none. Beyond those, only the dichalcogenides of Mo and W, PtSe₂, InSe and GaSe were compared. The other properties, the metallic compounds and most of the other contacts weren't.", "properties": {"electron barrier": {"bar": "missed, with an error of 0.23 eV in a change of contact in spectra, against 0.20 for predicting no change, though it met the bar in devices and, over all the spectra, for a change of channel", "least_change_taken_as_resolved": "0.45 eV"}, "hole barrier": {"bar": "missed, with an error of 0.23 eV in a change of contact in spectra, against 0.20 for predicting no change, though it met the bar in devices and, over all the spectra, for a change of channel", "least_change_taken_as_resolved": "0.45 eV"}}, "failed": {"a barrier's change between two contacts, against spectra": "an error in a change of 0.23 eV, against a bar of 0.40 and 0.20 for predicting no change, though it beat that against devices"}}, "limits": "This is an ideal, clean and static contact to an undoped sheet, unlike a metal that is evaporated straight onto one. The free sheet's edges are moved rigidly, which leaves out the contact's screening of the gap and the mixing of their states. Barriers read from transistors can be far lower. Only pure Fe, Co and Ni have spin, and no charge density wave is looked for, though a contact's free top layer can relax into one. The sheet can shift one thin slab's work function by up to about 0.3 eV.", "definitions": "The electron barrier is the sheet's conduction edge less the Fermi level, and the hole barrier the Fermi level less its valence edge. The spacing is between the two facing planes of atoms. The work of separation parts the two without letting either relax.", "free_sheet": {"structure": "2H", "lattice_A": [3.17, 3.17], "ionisation_energy_eV": 5.89, "electron_affinity_eV": 3.823}, "values": {"electron_barrier_eV": 0.643, "hole_barrier_eV": 1.423, "work_function_of_slab_underside_eV": 4.378, "vacuum_level_change_on_adding_sheet_eV": 0.112, "rigid_work_of_separation_J_per_m2": 0.379, "spacing_between_outer_planes_A": 3.213}, "cells": [{"contact_thickness": "5 planes", "contact_strains": [0.0114, -0.0268], "area_A2": 78.3, "weight": 0.5, "values": {"electron_barrier_eV": 0.689, "hole_barrier_eV": 1.377, "work_function_of_slab_underside_eV": 4.429, "vacuum_level_change_on_adding_sheet_eV": 0.107, "rigid_work_of_separation_J_per_m2": 0.375, "spacing_between_outer_planes_A": 3.224}, "largest_force_eV_per_A": 0.016, "structure_from_learned_potential": {"cell_A": [[0.0, 5.49, 0.0], [-14.263, -2.745, 0.0], [0.0, 0.0, 28.137]], "symbols": ["W", "S", "S", "W", "S", "S", "W", "S", "S", "W", "S", "S", "W", "S", "S", "W", "S", "S", "W", "S", "S", "W", "S", "S", "W", "S", "S", "Al", "Al", "Al", "Al", "Al", "Al", "Al", "Al", "Al", "Al", "Al", "Al", "Al", "Al", "Al", "Al", "Al", "Al", "Al", "Al", "Al", "Al", "Al", "Al", "Al", "Al", "Al", "Al", "Al", "Al", "Al", "Al", "Al", "Al", "Al", "Al", "Al", "Al", "Al", "Al", "Al", "Al", "Al", "Al", "Al", "Al", "Al", "Al", "Al", "Al"], "positions_A": [[-21.958, 1.004, 19.566], [-21.959, 2.834, 21.136], [-21.965, 2.831, 18.005], [-18.788, 1.003, 19.564], [-18.789, 2.832, 21.135], [-18.792, 2.831, 18.006], [-20.375, 3.748, 19.568], [-20.372, 5.579, 21.135], [-20.369, 5.575, 18.004], [-15.618, 1.003, 19.564], [-15.618, 2.832, 21.135], [-15.616, 2.831, 18.007], [-17.204, 3.748, 19.568], [-17.203, 5.578, 21.135], [-17.202, 5.574, 18.002], [-12.449, 1.004, 19.565], [-12.448, 2.833, 21.136], [-12.441, 2.831, 18.006], [-14.032, 3.748, 19.568], [-14.034, 5.579, 21.135], [-14.035, 5.574, 18.003], [-9.28, 1.004, 19.567], [-9.278, 2.834, 21.137], [-9.272, 2.83, 18.005], [-10.863, 3.749, 19.568], [-10.865, 5.579, 21.136], [-10.869, 5.575, 18.005], [-0.02, 0.006, 15.128], [-2.843, 0.006, 15.122], [-5.666, 0.006, 15.145], [-8.498, 0.003, 15.188], [-11.356, 0.004, 15.224], [0.029, 2.751, 15.25], [-2.857, 2.751, 15.255], [-5.74, 2.75, 15.234], [-8.611, 2.748, 15.201], [-11.456, 2.749, 15.162], [-12.837, 1.372, 13.151], [-1.426, 4.117, 13.151], [-4.279, 4.117, 13.151], [-7.132, -1.372, 13.151], [-9.984, -1.372, 13.151], [-12.837, -1.372, 13.151], [-1.426, 1.372, 13.151], [-4.279, 1.372, 13.151], [-7.132, 1.372, 13.151], [-9.984, 1.372, 13.151], [-11.41, 0.0, 11.106], [0.0, 2.745, 11.106], [-2.853, 2.745, 11.106], [-5.705, 2.745, 11.106], [-8.558, 2.745, 11.106], [-11.41, 2.745, 11.106], [0.0, 0.0, 11.106], [-2.853, 0.0, 11.106], [-5.705, 0.0, 11.106], [-8.558, 0.0, 11.106], [-9.984, -1.372, 9.046], [-12.837, -1.372, 9.046], [-1.426, 1.372, 9.046], [-4.279, 1.372, 9.046], [-7.132, 1.372, 9.046], [-9.984, 1.372, 9.046], [-12.837, 1.372, 9.046], [-1.426, 4.117, 9.046], [-4.279, 4.117, 9.046], [-7.132, -1.372, 9.046], [-8.558, 2.745, 7.0], [-11.41, 2.745, 7.0], [0.0, 0.0, 7.0], [-2.853, 0.0, 7.0], [-5.705, 0.0, 7.0], [-8.558, 0.0, 7.0], [-11.41, 0.0, 7.0], [0.0, 2.745, 7.0], [-2.853, 2.745, 7.0], [-5.705, 2.745, 7.0]]}, "structure_after_dft": {"cell_A": [[0.0, 5.49, 0.0], [-14.263, -2.745, 0.0], [0.0, 0.0, 28.137]], "symbols": ["W", "S", "S", "W", "S", "S", "W", "S", "S", "W", "S", "S", "W", "S", "S", "W", "S", "S", "W", "S", "S", "W", "S", "S", "W", "S", "S", "Al", "Al", "Al", "Al", "Al", "Al", "Al", "Al", "Al", "Al", "Al", "Al", "Al", "Al", "Al", "Al", "Al", "Al", "Al", "Al", "Al", "Al", "Al", "Al", "Al", "Al", "Al", "Al", "Al", "Al", "Al", "Al", "Al", "Al", "Al", "Al", "Al", "Al", "Al", "Al", "Al", "Al", "Al", "Al", "Al", "Al", "Al", "Al", "Al", "Al"], "positions_A": [[-21.96, 0.963, 19.816], [-21.96, 2.793, 21.38], [-21.96, 2.793, 18.25], [-18.79, 0.964, 19.814], [-18.79, 2.792, 21.38], [-18.79, 2.794, 18.248], [-20.374, 3.708, 19.817], [-20.374, 5.538, 21.379], [-20.374, 5.537, 18.25], [-15.62, 0.964, 19.813], [-15.62, 2.792, 21.38], [-15.62, 2.794, 18.248], [-17.205, 3.707, 19.816], [-17.205, 5.539, 21.378], [-17.205, 5.536, 18.249], [-12.451, 0.964, 19.815], [-12.451, 2.793, 21.38], [-12.45, 2.793, 18.249], [-14.036, 3.707, 19.817], [-14.036, 5.539, 21.378], [-14.036, 5.536, 18.249], [-9.281, 0.963, 19.817], [-9.281, 2.793, 21.381], [-9.281, 2.793, 18.25], [-10.866, 3.708, 19.817], [-10.867, 5.538, 21.38], [-10.867, 5.537, 18.25], [-0.006, 0.001, 15.006], [-2.85, 0.002, 15.005], [-5.695, 0.002, 15.01], [-8.543, 0.001, 15.022], [-11.395, 0.001, 15.035], [0.006, 2.745, 15.046], [-2.856, 2.745, 15.049], [-5.717, 2.745, 15.04], [-8.573, 2.745, 15.027], [-11.423, 2.746, 15.015], [-12.837, 1.372, 12.999], [-1.426, 4.117, 12.999], [-4.279, 4.117, 12.999], [-7.132, -1.372, 12.999], [-9.984, -1.372, 12.999], [-12.837, -1.372, 12.999], [-1.426, 1.372, 12.999], [-4.279, 1.372, 12.999], [-7.132, 1.372, 12.999], [-9.984, 1.372, 12.999], [-11.41, 0.0, 10.959], [0.0, 2.745, 10.959], [-2.853, 2.745, 10.959], [-5.705, 2.745, 10.959], [-8.558, 2.745, 10.959], [-11.41, 2.745, 10.959], [0.0, 0.0, 10.959], [-2.853, 0.0, 10.959], [-5.705, 0.0, 10.959], [-8.558, 0.0, 10.959], [-9.984, -1.372, 8.922], [-12.837, -1.372, 8.922], [-1.426, 1.372, 8.922], [-4.279, 1.372, 8.922], [-7.132, 1.372, 8.922], [-9.984, 1.372, 8.922], [-12.837, 1.372, 8.922], [-1.426, 4.117, 8.922], [-4.279, 4.117, 8.922], [-7.132, -1.372, 8.922], [-8.558, 2.745, 6.899], [-11.41, 2.745, 6.899], [0.0, 0.0, 6.899], [-2.853, 0.0, 6.899], [-5.705, 0.0, 6.899], [-8.558, 0.0, 6.899], [-11.41, 0.0, 6.899], [0.0, 2.745, 6.899], [-2.853, 2.745, 6.899], [-5.705, 2.745, 6.899]]}}, {"contact_thickness": "6 planes", "contact_strains": [0.0114, -0.0268], "area_A2": 78.3, "weight": 0.5, "values": {"electron_barrier_eV": 0.598, "hole_barrier_eV": 1.469, "work_function_of_slab_underside_eV": 4.328, "vacuum_level_change_on_adding_sheet_eV": 0.117, "rigid_work_of_separation_J_per_m2": 0.383, "spacing_between_outer_planes_A": 3.203}, "largest_force_eV_per_A": 0.013, "structure_from_learned_potential": {"cell_A": [[0.0, 5.49, 0.0], [-14.263, -2.745, 0.0], [0.0, 0.0, 30.148]], "symbols": ["W", "S", "S", "W", "S", "S", "W", "S", "S", "W", "S", "S", "W", "S", "S", "W", "S", "S", "W", "S", "S", "W", "S", "S", "W", "S", "S", "Al", "Al", "Al", "Al", "Al", "Al", "Al", "Al", "Al", "Al", "Al", "Al", "Al", "Al", "Al", "Al", "Al", "Al", "Al", "Al", "Al", "Al", "Al", "Al", "Al", "Al", "Al", "Al", "Al", "Al", "Al", "Al", "Al", "Al", "Al", "Al", "Al", "Al", "Al", "Al", "Al", "Al", "Al", "Al", "Al", "Al", "Al", "Al", "Al", "Al", "Al", "Al", "Al", "Al", "Al", "Al", "Al", "Al", "Al", "Al"], "positions_A": [[-18.225, 3.747, 21.576], [-18.224, 5.576, 23.147], [-18.218, 5.575, 20.017], [-15.056, 3.748, 21.579], [-15.054, 5.577, 23.148], [-15.047, 5.574, 20.017], [-16.639, 6.492, 21.579], [-16.641, 8.323, 23.147], [-16.644, 8.319, 20.016], [-11.888, 3.747, 21.579], [-11.885, 5.578, 23.147], [-11.881, 5.574, 20.016], [-13.47, 6.493, 21.579], [-13.472, 8.322, 23.148], [-13.478, 8.319, 20.017], [-8.717, 3.747, 21.579], [-8.716, 5.578, 23.146], [-8.714, 5.574, 20.014], [-10.301, 6.492, 21.576], [-10.302, 8.322, 23.146], [-10.307, 8.32, 20.017], [-5.546, 3.747, 21.579], [-5.547, 5.578, 23.146], [-5.547, 5.574, 20.014], [-7.132, 6.492, 21.575], [-7.132, 8.321, 23.145], [-7.13, 8.32, 20.018], [0.059, 0.003, 17.205], [-2.804, 0.004, 17.242], [-5.684, 0.006, 17.266], [-8.569, 0.005, 17.264], [-11.45, 0.003, 17.24], [-0.052, 2.747, 17.202], [-2.893, 2.749, 17.162], [-5.719, 2.75, 17.132], [-8.541, 2.75, 17.132], [-11.365, 2.749, 17.163], [-12.837, 1.372, 15.161], [-1.426, 4.117, 15.161], [-4.279, 4.117, 15.161], [-7.132, -1.372, 15.161], [-9.984, -1.372, 15.161], [-12.837, -1.372, 15.161], [-1.426, 1.372, 15.161], [-4.279, 1.372, 15.161], [-7.132, 1.372, 15.161], [-9.984, 1.372, 15.161], [-11.41, 0.0, 13.132], [0.0, 2.745, 13.132], [-2.853, 2.745, 13.132], [-5.705, 2.745, 13.132], [-8.558, 2.745, 13.132], [-11.41, 2.745, 13.132], [0.0, 0.0, 13.132], [-2.853, 0.0, 13.132], [-5.705, 0.0, 13.132], [-8.558, 0.0, 13.132], [-9.984, -1.372, 11.085], [-12.837, -1.372, 11.085], [-1.426, 1.372, 11.085], [-4.279, 1.372, 11.085], [-7.132, 1.372, 11.085], [-9.984, 1.372, 11.085], [-12.837, 1.372, 11.085], [-1.426, 4.117, 11.085], [-4.279, 4.117, 11.085], [-7.132, -1.372, 11.085], [-8.558, 2.745, 9.045], [-11.41, 2.745, 9.045], [0.0, 0.0, 9.045], [-2.853, 0.0, 9.045], [-5.705, 0.0, 9.045], [-8.558, 0.0, 9.045], [-11.41, 0.0, 9.045], [0.0, 2.745, 9.045], [-2.853, 2.745, 9.045], [-5.705, 2.745, 9.045], [-7.132, 1.372, 7.0], [-9.984, 1.372, 7.0], [-12.837, 1.372, 7.0], [-1.426, 4.117, 7.0], [-4.279, 4.117, 7.0], [-7.132, -1.372, 7.0], [-9.984, -1.372, 7.0], [-12.837, -1.372, 7.0], [-1.426, 1.372, 7.0], [-4.279, 1.372, 7.0]]}, "structure_after_dft": {"cell_A": [[0.0, 5.49, 0.0], [-14.263, -2.745, 0.0], [0.0, 0.0, 30.148]], "symbols": ["W", "S", "S", "W", "S", "S", "W", "S", "S", "W", "S", "S", "W", "S", "S", "W", "S", "S", "W", "S", "S", "W", "S", "S", "W", "S", "S", "Al", "Al", "Al", "Al", "Al", "Al", "Al", "Al", "Al", "Al", "Al", "Al", "Al", "Al", "Al", "Al", "Al", "Al", "Al", "Al", "Al", "Al", "Al", "Al", "Al", "Al", "Al", "Al", "Al", "Al", "Al", "Al", "Al", "Al", "Al", "Al", "Al", "Al", "Al", "Al", "Al", "Al", "Al", "Al", "Al", "Al", "Al", "Al", "Al", "Al", "Al", "Al", "Al", "Al", "Al", "Al", "Al", "Al", "Al", "Al"], "positions_A": [[-18.227, 3.695, 21.819], [-18.227, 5.524, 23.384], [-18.226, 5.524, 20.253], [-15.057, 3.695, 21.82], [-15.057, 5.524, 23.384], [-15.056, 5.524, 20.254], [-16.642, 6.439, 21.821], [-16.643, 8.27, 23.384], [-16.643, 8.268, 20.254], [-11.887, 3.694, 21.821], [-11.887, 5.525, 23.384], [-11.886, 5.523, 20.254], [-13.472, 6.439, 21.82], [-13.473, 8.269, 23.384], [-13.473, 8.269, 20.254], [-8.718, 3.694, 21.821], [-8.718, 5.525, 23.383], [-8.718, 5.523, 20.253], [-10.303, 6.44, 21.819], [-10.303, 8.269, 23.384], [-10.303, 8.269, 20.253], [-5.548, 3.694, 21.821], [-5.549, 5.525, 23.383], [-5.549, 5.523, 20.253], [-7.133, 6.44, 21.818], [-7.133, 8.269, 23.384], [-7.133, 8.27, 20.253], [0.015, -0.0, 17.049], [-2.839, 0.0, 17.065], [-5.702, -0.0, 17.077], [-8.563, -0.0, 17.078], [-11.424, 0.0, 17.065], [-0.015, 2.745, 17.048], [-2.864, 2.746, 17.035], [-5.709, 2.746, 17.028], [-8.553, 2.746, 17.028], [-11.398, 2.746, 17.035], [-12.837, 1.372, 15.021], [-1.426, 4.117, 15.021], [-4.279, 4.117, 15.021], [-7.132, -1.372, 15.021], [-9.984, -1.372, 15.021], [-12.837, -1.372, 15.021], [-1.426, 1.372, 15.021], [-4.279, 1.372, 15.021], [-7.132, 1.372, 15.021], [-9.984, 1.372, 15.021], [-11.41, 0.0, 12.996], [0.0, 2.745, 12.996], [-2.853, 2.745, 12.996], [-5.705, 2.745, 12.996], [-8.558, 2.745, 12.996], [-11.41, 2.745, 12.996], [0.0, 0.0, 12.996], [-2.853, 0.0, 12.996], [-5.705, 0.0, 12.996], [-8.558, 0.0, 12.996], [-9.984, -1.372, 10.983], [-12.837, -1.372, 10.983], [-1.426, 1.372, 10.983], [-4.279, 1.372, 10.983], [-7.132, 1.372, 10.983], [-9.984, 1.372, 10.983], [-12.837, 1.372, 10.983], [-1.426, 4.117, 10.983], [-4.279, 4.117, 10.983], [-7.132, -1.372, 10.983], [-8.558, 2.745, 8.962], [-11.41, 2.745, 8.962], [0.0, 0.0, 8.962], [-2.853, 0.0, 8.962], [-5.705, 0.0, 8.962], [-8.558, 0.0, 8.962], [-11.41, 0.0, 8.962], [0.0, 2.745, 8.962], [-2.853, 2.745, 8.962], [-5.705, 2.745, 8.962], [-7.132, 1.372, 6.937], [-9.984, 1.372, 6.937], [-12.837, 1.372, 6.937], [-1.426, 4.117, 6.937], [-4.279, 4.117, 6.937], [-7.132, -1.372, 6.937], [-9.984, -1.372, 6.937], [-12.837, -1.372, 6.937], [-1.426, 1.372, 6.937], [-4.279, 1.372, 6.937]]}}], "run_times": ["starting structure from the learned potential PET-MAD, 2 runs (77 to 87 atoms): 47 to 55 s each on 16 vCPUs (AMD EPYC).", "r²SCAN+rVV10 relaxation in our DFT code, 2 runs (77 to 87 atoms): 189 to 620 s each on 16 vCPUs (AMD EPYC, Intel Xeon).", "r²SCAN+rVV10 single point in our DFT code, 2 runs (77 to 87 atoms): 43 to 80 s each on 60 vCPUs (AMD EPYC).", "r²SCAN+rVV10 single points on the whole and its two parts in our DFT code, 2 runs (77 to 87 atoms): 170 to 191 s each on 16 vCPUs (AMD EPYC, Intel Xeon)."]}